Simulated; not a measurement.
{"formula": "TlInI2", "space_group": "Amm2", "property": "electric field gradients and quadrupole couplings", "method": {"name": "r²SCAN+rVV10", "program": "our DFT code", "known_error": "In our tests on 74 crystals, 83 quadrupole couplings of various elements lay typically 10% from the measured ones, and within 25% four times in five, though small ones can be far off."}, "notes": ["The gradients are for atoms at rest. Vzz is the tensor's principal value of largest size. A coupling is the size of eQVzz/h, for the isotope's tabulated quadrupole moment Q (Stone, IAEA, INDC(NDS)-0833, 2021). A site's number counts its element's sites in the structure's order.", "Spin–orbit coupling is left out, which can move the gradients at and beside Tl, In and I. In our tests it moved some heavy elements' by next to nothing, and Bi's in Bi₂Se₃ by over half.", "We haven't compared a gradient at Tl with measurement, so the known error doesn't cover it.", "The remaining notes are on the crystal's structure and ground state.", "Without spin–orbit coupling, the gap in r²SCAN+rVV10 of a halide of Tl or Pb is typically about 10% too narrow.", "With spin–orbit coupling a gap in r²SCAN+rVV10 is usually too narrow, so it needn't be nearer the real one than the gap without."], "structure": {"cell": {"a": 4.897, "b": 4.741, "c": 12.842}, "sites": [["Tl", "2a", 0, 0, 0], ["In", "2b", 0.5, 0, 0.2032], ["I", "2a", 0, 0, 0.7331], ["I", "2b", 0.5, 0, 0.445]], "relaxed_in": "r²SCAN+rVV10", "starting_structure": "a guess, made by putting other elements into another crystal's structure, and relaxing or resizing it with learned potentials"}, "values": {"sites": {"Tl": {"Vzz_1e21_V_per_m2": -2.16, "asymmetry": 0.45}, "In": {"Vzz_1e21_V_per_m2": -5.76, "asymmetry": 0.15, "isotope": "115In", "quadrupole_coupling_size_MHz": 108, "highest_NQR_line_MHz": 17.9}, "I1": {"Vzz_1e21_V_per_m2": -7.97, "asymmetry": 0.14, "Vzz_axis": "along c (towards a neighbouring Tl)", "isotope": "127I", "quadrupole_coupling_size_MHz": 133, "highest_NQR_line_MHz": 39.6}, "I2": {"Vzz_1e21_V_per_m2": 7.41, "asymmetry": 0.14, "Vzz_axis": "along c (towards a neighbouring In)", "isotope": "127I", "quadrupole_coupling_size_MHz": 123, "highest_NQR_line_MHz": 36.8}}}, "ground_state": {"method": "r²SCAN+rVV10", "program": "our DFT code", "energy_above_hull_meV_per_atom": 0, "magnetic_order": "none"}, "notes_on_the_results": {"notes": ["By Löwdin's projections, I1's p orbital along the axis of Vzz holds 1.77 electrons, and the two across it 1.72 each on average; I2's p orbital along the axis of Vzz holds 1.69 electrons, and the two across it 1.75 each on average. These counts move charge from anions to cations, so they compare only between sites with like neighbours, and to about 0.03 electron. In our tests an imbalance of under 0.2 electron followed the gradient poorly.", "The remaining notes are on the crystal's structure and ground state.", "An estimate puts this formula's other structure higher. It rests on a stored DFT result in VASP's r²SCAN+rVV10, shifted by a fit to the scale of our DFT code's r²SCAN+rVV10. Only the shift depends on a structure that a learned potential relaxed."]}, "run_times": {"this_property": ["Our DFT code, r²SCAN+rVV10 single point with electric field gradients (4 atoms, 270 k-points): 27 s on 4 vCPUs (Intel Xeon).", "Our DFT code, r²SCAN+rVV10 single point (4 atoms, 270 k-points): 35 s on 4 vCPUs (Intel Xeon).", "Together these used 4.1 vCPU-minutes."]}}